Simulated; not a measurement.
{"fragment": "SiClN(CH3)2", "formula": "SiC2H6NCl", "face": "tetragonal MoSi₂(112)", "about": "Part of a network of reactions for the thermal atomic layer deposition of MoSi2 on itself. The slab was cut from the crystal at rev-vdW-DF2's lattice (a = 3.215, c = 7.867 Å), and is 8.3 Å thick, with its lowest 57% of atoms held and Si outermost. In rev-vdW-DF2 it had the lowest surface energy of 19 endings of 9 low-index faces that aren't polar, each in its smallest cell, at chemical potentials midway between those of the film's equilibria with its two neighbouring solids. In rev-vdW-DF2's tests of this slab with Cl, CO and an adatom, a finer k-mesh than the energies' moved an energy of adsorption by up to 0.02 eV (1.8%), a wider cell (where the site was the same) by 0.03 eV (2.3%), and more held layers by 0.09 eV (7.4%), where the percentages are of those energies' mean size. Its outer atoms shift off their symmetric places, in patterns that lie within 0.02 eV a cell of one another. The film is taken to be this form of the crystal, though it may grow in another, or be amorphous.", "method": "Plane-wave PAW DFT. rev-vdW-DF2 made the structures and vibrations, from starts that learned potentials proposed, and r²SCAN+rVV10, optB88-vdW and RPBE are single points on those structures. optB88-vdW is close kin to rev-vdW-DF2, so their agreement shows little, and RPBE has no dispersion, so it binds large fragments too weakly. A star marks what is adsorbed. Each fragment is alone in its cell on a clean face, where a film that grows is crowded and rough. Energies are electronic, with no zero-point energy unless they say so. The slab is Mo24Si60, with its lowest 48 atoms held, in a cell of 1.24 nm² by 25 Å, with a dipole correction. Its k-mesh is 2×2 shifted for structures and 3×3 for energies, which are extrapolated from a Gaussian smearing of 0.2 eV. Each energy had a search for lower electronic states. rev-vdW-DF2's also tested for a magnet, and the other methods have spin only where it found one. Free molecules and solids were relaxed in rev-vdW-DF2 too, in cells and meshes of their own, and each method has one cutoff for them and the slab. Atoms count as bonded within 1.22 times the sum of their covalent radii plus 0.1 Å, and hollows of different stacking aren't told apart. Wavenumbers are with the slab held still, so by the reduced mass the stretch of a bond to one of its atoms is too low, by up to about half where that atom is much the lighter.", "search": "The learned potential PET-MAD relaxed 112 starts, which were made by docking it at random sites. It then tried 96 changes to the lowest. Another learned potential relaxed 144 more starts. DFT relaxed 5 of the proposed structures.", "known_errors": ["Against 9 binding energies of H, O and small molecules on Ru, Rh and Ir, derived from measurements, the mean absolute error was 0.33 eV (29% of the mean size) in rev-vdW-DF2, 0.49 (43%) in r²SCAN+rVV10, 0.33 (29%) in optB88-vdW and 0.29 (25%) in RPBE. In rev-vdW-DF2, all of them were too strong. RPBE's error is mostly that of NH₃ and two alkanes, which it binds too weakly or not at all. In rev-vdW-DF2, 7 differences between them of over 0.2 eV (0.61 on average) were 25% off, and 100% had the right sign. So rev-vdW-DF2 missed our pass mark (0.2 eV and 25%, with differences under 50% off and 85% right in sign). Trends between faces are barely tested. No measured case had a halogen, a precursor or a large ligand, or was on Mo or a compound.", "A random 75 early fragments were searched again, about three times as hard and from another seed. In rev-vdW-DF2 that found a state over 0.1 eV lower (3% of a mean formation energy) in 6 of them, by at most 0.8 eV. The larger ones among them had had about 50 to 65 starts on PET-MAD, where later ones have 112."], "first_starts_that_became_something_else_on_PET-MAD": {"N(CH3)2* + Cl* + Si*": 3, "SiN(CH3)2* + Cl*": 1}, "formation_energy_eV": {"reaction": "2 CH4(g) + NH3(g) + SiH4(g) + HCl(g) → SiClN(CH3)2* + 5 H2(g)", "rev-vdW-DF2": -0.53, "r²SCAN+rVV10": -0.4, "optB88-vdW": -0.53, "RPBE": 1.14, "range": "1.67 eV, 257% of their mean size (0.13 eV without RPBE)", "signs": "differ, but only by RPBE's"}, "in_rev-vdW-DF2": {"bonded": "N to 1 Si; Si to 1 Mo and 2 Si", "bonds_to_the_slab_Å": {"N5–Si(s)": [1.98], "Si10–Si(s)": [2.3, 2.66], "Si10–Mo(s)": [2.44]}, "own_bonds_Å": {"C1–N5": 1.49, "N5–C6": 1.49, "N5–Si10": 1.87, "Si10–Cl11": 2.1}, "bader_charge_e": -0.35, "bader_charges_e": {"C1": 0.28, "N5": -1.51, "C6": 0.28, "Si10": 1.16, "Cl11": -0.75}, "work_function_eV": {"clean": 4.58, "with_it": 3.94}, "d_band_centre_of_the_bonded_atoms_when_clean_eV": -0.28, "largest_move_of_a_slab_atom_Å": 0.69, "wavenumbers_cm-1": "67 76 85 143 171 187 212 222 241 271 341 370 457 529 538 879 1002 1074 1101 1144 1206 1382 1408 1420 1429 1439 1447 2930 2933 3005 3007 3014 3029", "poses_and_their_eV_above_it_on_the_structures_mesh": [["N to 1 Si; Si to 1 Mo and 2 Si", 0.0], ["N to 1 Si; Si to 1 Mo and 4 Si", 0.06], ["N to 1 Si; Si to 1 Mo and 3 Si", 0.2], ["N to 1 Si; Si to 1 Mo and 2 Si", 0.24], ["N to 1 Si; Si to 3 Si", 0.27]], "structure_Å": "C1 0.00 0.00 2.51; H2 0.00 -0.61 3.43; H3 0.22 1.05 2.77; H4 0.77 -0.37 1.82; N5 -1.33 -0.08 1.86; C6 -2.38 0.49 2.76; H7 -2.18 1.56 2.92; H8 -3.37 0.37 2.30; H9 -2.36 -0.04 3.72; Si10 -1.81 -1.71 1.09; Cl11 -2.13 -2.95 2.75; Si(s) -1.40 0.70 0.04; Mo(s) -2.81 -1.32 -1.11; Si(s) -0.14 -2.29 -0.39"}, "run_times": ["a search for a fragment's poses with the learned potential PET-MAD (95 atoms): 948 s on 16 vCPUs (AMD EPYC).", "relaxations with a learned potential, and not DFT (95 atoms): 34 s on one shared H100.", "rev-vdW-DF2 relaxation of a slab, 6 runs (84 to 95 atoms): 23 to 1,024 s each on 16 vCPUs (AMD EPYC, Intel Xeon).", "rev-vdW-DF2 single point on a slab, with a search for lower electronic states, 4 runs (84 to 95 atoms): 16 to 404 s each on 16 vCPUs (AMD EPYC).", "r²SCAN+rVV10 single point on a slab, with a search for lower electronic states, 2 runs (84 to 95 atoms): 92 to 153 s each on 16 vCPUs (AMD EPYC).", "optB88-vdW single point on a slab, with a search for lower electronic states, 2 runs (84 to 95 atoms): 29 to 60 s each on 16 vCPUs (AMD EPYC).", "RPBE single point on a slab, with a search for lower electronic states, 2 runs (84 to 95 atoms): 41 to 47 s each on 16 vCPUs (AMD EPYC).", "rev-vdW-DF2 force constants of an adsorbate by finite differences in the DFT code, 2 runs (95 atoms): 541 to 727 s each on 16 vCPUs (AMD EPYC)."]}